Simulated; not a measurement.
{"formula": "Fe2Sb", "space_group": "I4/mmm", "property": "plasma frequency and Fermi velocity", "method": {"name": "r²SCAN", "program": "The DFT code and BoltzTraP2 26.3.1", "known_error": "In our tests on 28 metals, its plasma frequencies missed the measured ones by 13% in the median and were mostly too high, most of all in the magnets Fe and FeSn, at 1.7 and 2.6 times the measured."}, "notes": ["BoltzTraP2 interpolated the bands from 270 irreducible k-points. The sums over the Fermi surface are at 300 K, without spin–orbit coupling. The plasma frequency is Drude's, unscreened. All electrons are taken to have one mean free path λ, which isn't calculated. Correlations that make electrons heavier are left out.", "These are the figures of the magnetic order that is given, and can change much with that order.", "The remaining notes are on the crystal's structure and ground state.", "r²SCAN puts the magnetic metals Cr, Fe and Co too low in energy beside many of their compounds, so one that has been made can seem unstable, most of all where that element is among its competing phases.", "r²SCAN can give a metal moments that are too large, or that the real one lacks, and can choose the wrong order."], "caution": "The crystal's structure or ground state is in some doubt; see the notes after the results.", "structure": {"cell": {"a": 4.033, "c": 12.096}, "sites": [["Fe", "4c", 0, 0.5, 0], ["Fe", "4e", 0, 0, 0.1191], ["Sb", "4e", 0, 0, 0.3482]], "relaxed_in": "r²SCAN", "starting_structure": "a calculated one from the Alexandria database"}, "values": {"plasma_frequency_eV": 3.41, "rms_fermi_velocity_1e5_m_per_s": 4.22, "resistivity_times_mean_free_path_1e-16_ohm_m2": 19.9, "lowest_plasma_frequency_eV": 2.24, "highest_plasma_frequency_eV": 3.86, "resistivity_times_mean_free_path_along_best_axis_1e-16_ohm_m2": 15.9, "resistivity_times_mean_free_path_along_worst_axis_1e-16_ohm_m2": 39.3}, "ground_state": {"method": "r²SCAN", "program": "dft", "energy_above_hull_meV_per_atom": 31, "magnetic_order": "antiferromagnetic", "kind_of_order_is_decided_in_this_method": false}, "notes_on_the_results": {"notes": ["The plasma frequency is 3.86 eV in the ab plane and 2.24 along c, with a root mean square of 3.41. On their own k-mesh, these sums have 0.41 states per eV and atom at the Fermi level.", "The resistivity times λ is 15.9 × 10⁻¹⁶ Ω m² in the ab plane and 39.3 along c, with a harmonic mean of 19.9.", "The remaining notes are on the crystal's structure and ground state.", "The magnetic order is undecided, since the lowest states are too close to rank with confidence."]}, "run_times": {"this_property": ["r²SCAN single point with band energies, 5 runs (12 atoms, 432 k-points, spin-polarised): from 12 s (bands at 50 k-points) to 93 s (bands at 320 k-points) on 16 vCPUs (Intel Xeon), summing to 4.7 min.", "BoltzTraP2, band interpolation and Boltzmann transport, 3 runs (12 atoms, 18 bands): from 7 s (115 irreducible k-points) to 9 s (270 irreducible k-points) on 4 vCPUs (AMD EPYC), summing to 24 s.", "Together these used 77 vCPU-minutes."]}}